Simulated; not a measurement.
{"series": "Loss of a proton from La(III) with 1 × L, at a net charge of +3", "what_changes": "the ligand L", "about": "These values are gathered from the members' own records, and the series may have further members that aren't given here. A pair of members is compared in the methods that have both. The methods disagree on it if two put it in opposite orders, each by more than any stated margin, and it's otherwise too close to tell if one is within that margin. Signs are counted likewise. A percentage is null where the mean size is within the margin. Agreement between methods doesn't show that they're right.", "quantities": [{"quantity": "pKa, with 12 outer waters", "methods_and_checks": ["Single points in def2-TZVPD and SMD water, with any CCSD(T) in a local approximation (DLPNO) and near its basis limit, on B3LYP-D4's structures and vibrations of the lowest forms that a learned potential proposed, at 25 °C. Any CCSD(T) has ωB97M-V's outer waters. All methods share their arrangements, which scatter by about 6 kJ/mol a solute, so small differences between members may be chance. Against 183 pKa values of complexes and oxoacids that were measured, or follow from measured constants, ωB97M-V's values with 12 outer waters were 1.6 powers of ten off on average (26% of their mean size), with a mean error of −0.3. The other methods' average misses were: PBE0-D3(BJ) 2.2, r²SCAN-D4 2.6, CCSD(T) 2.1 (on 81). Between like-charged cases that differ only in the ion or the ligand, the 1548 changes were off by 55% of their measured mean size, and 90% of the 1221 of a power of ten or more had the right sign. Within one oxidation state, the 563 changes were off by 80% of their measured mean size, and 85% of the 362 of a power of ten or more had the right sign. The check of ωB97M-V, whose marks were 2 powers of ten, 50% and 85%, was missed. "], "members": [{"member": "ammonia", "note": "[La(NH₃)(H₂O)₇]³⁺ + H₂O ⇌ [La(NH₃)(OH)(H₂O)₇]²⁺ + H⁺.", "ωB97M-V": 8.0, "PBE0-D3(BJ)": 7.8, "r²SCAN-D4": 5.4}, {"member": "hydroxylamine", "note": "[La(NH₂OH)(H₂O)₇]³⁺ ⇌ [La(NH₂OH)(OH)(H₂O)₆]²⁺ + H⁺.", "ωB97M-V": 10.0, "PBE0-D3(BJ)": 7.8, "r²SCAN-D4": 7.0}], "agreement": {"margin": 0.5, "all methods": {"on_each_member's_sign": {"agree": 2, "disagree": 0}, "on_each_pair's_order": {"agree": 0, "disagree": 0, "too_close_to_tell": 1}}, "PBE0-D3(BJ) against ωB97M-V": {"on_each_member's_sign": {"agree": 2, "disagree": 0}, "on_each_pair's_order": {"agree": 0, "disagree": 0, "too_close_to_tell": 1}, "mean_difference": -1.2, "mean_absolute_difference_as_percent_of_the_mean_size": 13.3, "mean_absolute_difference_in_changes_between_members_as_percent_of_their_mean_size": 100.0}, "r²SCAN-D4 against ωB97M-V": {"on_each_member's_sign": {"agree": 2, "disagree": 0}, "on_each_pair's_order": {"agree": 1, "disagree": 0}, "mean_difference": -2.8, "mean_absolute_difference_as_percent_of_the_mean_size": 31.1, "mean_absolute_difference_in_changes_between_members_as_percent_of_their_mean_size": 20.0}}}, {"quantity": "pKa, with no outer waters", "methods_and_checks": ["Single points in def2-TZVPD and SMD water, with any CCSD(T) in a local approximation (DLPNO) and near its basis limit, on B3LYP-D4's structures and vibrations of the lowest forms that a learned potential proposed, at 25 °C. Each species' form was chosen by ωB97M-V, allowing for outer waters, and so needn't be its lowest without them, or in another method. Against 184 pKa values of complexes and oxoacids that were measured, or follow from measured constants, ωB97M-V's values with no outer waters were 3.7 powers of ten off on average (61% of their mean size), with a mean error of −1.6. The other methods' average misses were: PBE0-D3(BJ) 3.7, r²SCAN-D4 3.6, LC-ωPBE-D3(BJ) 3.8, CCSD(T) 4.3 (on 98). Between like-charged cases that differ only in the ion or the ligand, the 1583 changes were off by 91% of their measured mean size, and 87% of the 1256 of a power of ten or more had the right sign. Within one oxidation state, the 564 changes were off by 118% of their measured mean size, and 85% of the 363 of a power of ten or more had the right sign. The check of ωB97M-V, whose marks were 2 powers of ten, 50% and 85%, was missed. "], "members": [{"member": "ammonia", "note": "[La(NH₃)(H₂O)₇]³⁺ + H₂O ⇌ [La(NH₃)(OH)(H₂O)₇]²⁺ + H⁺.", "ωB97M-V": 11.5, "PBE0-D3(BJ)": 13.5, "r²SCAN-D4": 11.1, "LC-ωPBE-D3(BJ)": 14.9}, {"member": "hydroxylamine", "note": "[La(NH₂OH)(H₂O)₇]³⁺ ⇌ [La(NH₂OH)(OH)(H₂O)₆]²⁺ + H⁺.", "ωB97M-V": 7.1, "PBE0-D3(BJ)": 9.4, "r²SCAN-D4": 8.1, "LC-ωPBE-D3(BJ)": 9.9}], "agreement": {"margin": 0.5, "all methods": {"on_each_member's_sign": {"agree": 2, "disagree": 0}, "on_each_pair's_order": {"agree": 1, "disagree": 0}}, "PBE0-D3(BJ) against ωB97M-V": {"on_each_member's_sign": {"agree": 2, "disagree": 0}, "on_each_pair's_order": {"agree": 1, "disagree": 0}, "mean_difference": 2.15, "mean_absolute_difference_as_percent_of_the_mean_size": 23.1, "mean_absolute_difference_in_changes_between_members_as_percent_of_their_mean_size": 6.8}, "r²SCAN-D4 against ωB97M-V": {"on_each_member's_sign": {"agree": 2, "disagree": 0}, "on_each_pair's_order": {"agree": 1, "disagree": 0}, "mean_difference": 0.3, "mean_absolute_difference_as_percent_of_the_mean_size": 7.5, "mean_absolute_difference_in_changes_between_members_as_percent_of_their_mean_size": 31.8}, "LC-ωPBE-D3(BJ) against ωB97M-V": {"on_each_member's_sign": {"agree": 2, "disagree": 0}, "on_each_pair's_order": {"agree": 1, "disagree": 0}, "mean_difference": 3.1, "mean_absolute_difference_as_percent_of_the_mean_size": 33.3, "mean_absolute_difference_in_changes_between_members_as_percent_of_their_mean_size": 13.6}}}]}